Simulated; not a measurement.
{"formula": "Li3PrSb2", "space_group": "P-3m1", "property": "Seebeck coefficient against doping and temperature", "of": {"carriers": "holes"}, "method": {"name": "Boltzmann equation at a constant relaxation time, on HSE06's bands without spin–orbit coupling, as our own script fitted them to its levels and r²SCAN's", "program": "Our DFT code and BoltzTraP2 26.3.1", "known_error": "In our tests on five undoped semimetals at 300 K, it had the wrong sign in two, and missed the measured coefficients by 8 to 79 μV/K, while it gave another, Fe₂VAl, a false gap of about 1 eV. In later tests with our DFT code on ScAs and WSi₂, whose bands overlap by over 1 eV, it had the right signs, and missed their small coefficients by up to 7 μV/K. Our only test on a doped crystal whose bands overlap by over 0.1 eV in r²SCAN was Cu₃SbSe₄, which is really a semiconductor, and there it missed measured coefficients by up to 370 μV/K. Those tests were with spin–orbit coupling."}, "notes": ["BoltzTraP2 interpolated the bands from 294 k-points that symmetry leaves distinct, and misses further points near the edges by about 2 meV.", "Each mass is that of one parabolic band with as many holes and the same conductivity or Seebeck coefficient. Those are of the holes alone, and count the undoped crystal's own among them.", "The values without an axis are for grains of all orientations side by side.", "While one sign of carrier conducts, the coefficient depends on how the relaxation time changes with energy, and not on its length. The second set of values has scattering in proportion to the density of states, which in doped crystals missed measurements by more, nearly always falling short, and sometimes had the wrong sign.", "Doping only moves the Fermi level in the static crystal's bands, which is crude at 10²¹ per cm³. Phonon drag and polarons are left out, and whether the crystal can be so doped or so heated isn't calculated.", "The remaining notes are on the crystal's structure and ground state.", "Pr is calculated as trivalent, with its 4f electrons held in the core, so their moment and levels are left out. Its PAW file is pslibrary's, regenerated with an added f projector that was set by agreement with VASP.", "The ground state's values with spin–orbit coupling are our DFT code's without it, plus the changes that VASP finds in r²SCAN, since our DFT code can't add it with our PAW files that hold 4f electrons in the core."], "caution": "Some of these results are doubtful; see the notes after them.", "values": {"net_doping_per_cm3": [1e+18, 1e+19, 1e+20, 1e+21], "seebeck_coefficient_microvolt_per_K": {"300 K": [46, 158, 50, null], "600 K": [-6, 63, 105, null], "900 K": [-7, 22, 133, null]}, "seebeck_coefficient_with_scattering_by_density_of_states_microvolt_per_K": {"300 K": [138, 121, 21, null], "600 K": [92, 107, 47, null], "900 K": [75, 81, 68, null]}, "seebeck_coefficient_by_axis_microvolt_per_K": {"a": {"300 K": [-163, 132, 68, null], "600 K": [-159, -76, 142, null], "900 K": [-122, -89, 152, null]}, "c": {"300 K": [182, 166, 43, null], "600 K": [130, 151, 87, null], "900 K": [119, 128, 121, null]}}, "conductivity_over_relaxation_time_1e18_per_ohm_m_s": {"300 K": [0.49, 1.3, 11, null], "600 K": [2.5, 2.7, 10, null], "900 K": [5.6, 5.7, 11, null]}, "conductivity_over_relaxation_time_by_axis_1e18_per_ohm_m_s": {"a": {"300 K": [0.29, 0.45, 4.5, null], "600 K": [1.8, 1.6, 5.0, null], "900 K": [4.4, 4.2, 6.2, null]}, "c": {"300 K": [0.88, 3.0, 23, null], "600 K": [3.9, 5.0, 21, null], "900 K": [8.1, 8.7, 20, null]}}, "undoped_seebeck_coefficient_microvolt_per_K": {"300 K": -15, "600 K": -15, "900 K": -10}, "undoped_seebeck_coefficient_with_scattering_by_density_of_states_microvolt_per_K": {"300 K": 119, "600 K": 89, "900 K": 74}, "undoped_seebeck_coefficient_by_axis_microvolt_per_K": {"a": {"300 K": -217, "600 K": -167, "900 K": -126}, "c": {"300 K": 155, "600 K": 126, "900 K": 118}}, "undoped_conductivity_over_relaxation_time_1e18_per_ohm_m_s": {"300 K": 0.46, "600 K": 2.5, "900 K": 5.6}, "undoped_conductivity_over_relaxation_time_by_axis_1e18_per_ohm_m_s": {"a": {"300 K": 0.32, "600 K": 1.8, "900 K": 4.4}, "c": {"300 K": 0.75, "600 K": 3.9, "900 K": 8.0}}, "undoped_carriers_of_each_sign_per_cm3": {"300 K": 2e+18, "600 K": 1.2e+19, "900 K": 3e+19}, "fermi_level_below_the_valence_band_top_eV": {"300 K": [-0.01, 0.04, 0.2, null], "600 K": [0.0, 0.02, 0.18, null], "900 K": [0.02, 0.03, 0.16, null]}, "conductivity_mass_in_electron_masses": {"300 K": [0.22, 0.23, 0.26, null], "600 K": [0.24, 0.24, 0.27, null], "900 K": [0.27, 0.27, 0.29, null]}, "seebeck_mass_in_electron_masses": {"300 K": [0.35, 0.36, 0.36, null], "600 K": [0.37, 0.37, 0.42, null], "900 K": [0.43, 0.43, 0.49, null]}, "highest_power_factor_over_relaxation_time_1e10_W_per_m_K2_s": {"300 K": 5.3, "600 K": 19, "900 K": 40}, "doping_at_that_power_factor_per_cm3": {"300 K": 4e+20, "600 K": 7e+20, "900 K": 7e+20}, "seebeck_coefficient_at_that_power_factor_microvolt_per_K": {"300 K": 41, "600 K": 58, "900 K": 84}, "with_a_coefficient_of_at_least_100_microvolt_per_K": {"highest_power_factor_over_relaxation_time_1e10_W_per_m_K2_s": {"300 K": 3.9, "600 K": 12, "900 K": 38}, "doping_at_that_power_factor_per_cm3": {"300 K": 2e+19, "600 K": 1e+20, "900 K": 4e+20}, "seebeck_coefficient_at_that_power_factor_microvolt_per_K": {"300 K": 119, "600 K": 100, "900 K": 101}}, "gap_of_these_bands_eV": 0.07}, "structure": {"cell": {"a": 4.608, "c": 7.397}, "sites": [["Li", "1a", 0, 0, 0], ["Li", "2d", "1/3", "2/3", 0.1442], ["Pr", "1b", 0, 0, 0.5], ["Sb", "2d", "1/3", "2/3", 0.7574]], "relaxed_in": "r²SCAN", "starting_structure": "a calculated one from the Materials Project"}, "ground_state": {"method": "r²SCAN", "program": "our DFT code", "energy_above_hull_meV_per_atom": 0, "magnetic_order_without_4f_moments": "none"}, "notes_on_the_results": {"notes": ["The bands are r²SCAN's, corrected by a fit to HSE06's own levels at 60 k-points. Near the edges the fit misses a point that is left out of it by about 1 meV, on average.", "The bands have a gap of 0.07 eV, against an overlap of 0.02 eV in r²SCAN. A narrow gap or an overlap can change much with the method, and these results with it. The 4f electrons of Pr are held in the core. That leaves out their moments, which would scatter the carriers, and their levels, which may lie in the gap and trap them.", "Within 0.3 eV of their top, the valence bands have maxima at Γ (one valley) and at Γ (one valley, shared by 2 bands, 0.29 eV lower).", "These bands leave out spin–orbit coupling, which our DFT code can't give with the PAW files that we made to hold 4f in the core. It would change the coefficient wherever it splits or moves a band's edge. In VASP's r²SCAN, the bands have an overlap of 0.16 eV with it, and a gap or overlap of under 0.05 eV without.", "If the real crystal has a gap, even HSE06 may leave it too narrow or closed, since the structure was relaxed without one, which can move the bonds that set it.", "The undoped crystal's own electrons and holes change the coefficient by 10 μV/K or more up to 10¹⁹ per cm³ at 300 K, up to 10¹⁹ at 600 K and up to 10²⁰ at 900 K, and the second set's often at heavier doping and lower temperature too. Those values, of which some even have their sign reversed, hang on the gap, and on giving electrons and holes the same relaxation time.", "The undoped values hang on the gap, and the coefficient above all on the assumption that electrons and holes have the same relaxation time. At 300, 600 and 900 K the two sets disagree even in its sign, so the bands alone don't settle it.", "A null Seebeck coefficient at one doping is where the Fermi level would lie over 0.5 eV beyond the gap, which wasn't calculated.", "The highest power factor is sought among the dopings of 10¹⁷ to 10²¹ per cm³ that give the coefficient the carriers' own sign, and leave the Fermi level within 0.5 eV of the gap. At 600 and 900 K it is still rising at one of those limits. At 300, 600 and 900 K its coefficient is under 100 μV/K in size, so the carriers' own conduction of heat would leave a poor thermoelectric.", "The remaining notes are on the crystal's structure and ground state.", "The ground state's bands, in r²SCAN, touch or overlap only slightly, and that functional can close a real gap."]}, "run_times": {"this_property": ["Our DFT code, r²SCAN single point with band energies, 5 runs (6 atoms, 450 k-points): from 7 s (bands at 12 k-points) to 14 s (bands at 149 k-points) on 4 vCPUs (AMD EPYC), summing to 50 s.", "Gaussian-process model of a hybrid's correction to the bands, 3 runs: 1 to 2 s each on 4 vCPUs (AMD EPYC), summing to 4 s.", "Our DFT code, HSE06 single point with band energies, 2 runs (6 atoms, 75 k-points, light settings): 94 s (bands at 20 k-points) and 2.2 min (bands at 28 k-points) on 16 vCPUs (AMD EPYC).", "BoltzTraP2, band interpolation and Boltzmann transport (6 atoms, 5 bands, 294 irreducible k-points): 18 s on 4 vCPUs (AMD EPYC).", "BoltzTraP2, band interpolation and search for valleys (6 atoms, 5 bands, 294 irreducible k-points): 17 s on 4 vCPUs (AMD EPYC).", "Together these used 67 vCPU-minutes."]}}